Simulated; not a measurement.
{"step": "O3* → O2* + O*", "covered_by": "PF3*, 3 in the cell, or 2.9 a nm²", "face": "Ru(0001)", "about": "Part of a network of reactions for the thermal atomic layer deposition of Ru on itself. The slab was cut from the crystal at rev-vdW-DF2's lattice (a = 2.711, c = 4.276 Å), and is 6.4 Å thick, with its lowest 50% of atoms held. In rev-vdW-DF2's tests of this slab with Cl, CO and an adatom, a finer k-mesh than the energies' moved an energy of adsorption by up to 0.01 eV (0.5%), a wider cell (where the site was the same) by 0.01 eV (0.6%), and more held layers by 0.07 eV (3.3%), where the percentages are of those energies' mean size.", "method": "Plane-wave PAW DFT in our DFT code. rev-vdW-DF2 made the structures and vibrations, from starts that learned potentials proposed, and r²SCAN+rVV10, optB88-vdW and RPBE are single points on those structures. optB88-vdW is close kin to rev-vdW-DF2, so their agreement shows little. RPBE has no dispersion, so it binds large fragments too weakly, to the slab and to each other. A star marks what is adsorbed. Energies are electronic, with no zero-point energy unless they say so. PET-MAD ran with D3 dispersion. The slab is Ru64, with its lowest 32 atoms held, in a cell of 1.02 nm² by 25 Å, with a dipole correction. Its k-mesh is 2×2 shifted for structures and 3×3 shifted for energies, which are extrapolated from a Gaussian smearing of 0.2 eV. Each energy had a search for lower electronic states. rev-vdW-DF2's also tested for a magnet, and the other methods have spin only where it found one. In a bond or a structure the slab's atoms are marked (s) and the layer's (l), and z is from the slab's highest atom under the layer alone. Atoms count as bonded within 1.22 times the sum of their covalent radii plus 0.1 Å, and hollows of different stacking aren't told apart. Wavenumbers are with the slab held still, so by the reduced mass the stretch of a bond to one of its atoms is too low, by up to about half where that atom is much the lighter. The layer is held still too, so the stretch of a heavy atom's bond to one of its light atoms can be several times too low. The layer's copies are spectators, and whatever the equation names is added to them. Every structure has that same count, which stay whole on the slab but are arranged anew, and its energy is taken against the layer alone, as its own search arranged it, which needn't be the lowest way. What is added can squeeze the spectators into the rest of a small cell, which can cost more than on a wide face at this coverage. Only a metal atom that is added, bare or in a complex, may bond to spectators, and not if one of its ligands is their like. Any other bond to one counts as another species, and so as another step. Whether such a layer would form, or last at a process's temperature, isn't tested here. Each reactant and product is at its lowest found, in a cell of its own with the whole layer. But O3* was sought by landing the free molecule, so a lower form may lie behind a barrier. A path may pass through such a form, and the values still count from the given one.", "the_layer_alone_in_rev-vdW-DF2": {"copies_by_their_bonds": {"P to 1 Ru": 3}}, "search": "The learned potential PET-MAD began 18 scans and 40 guesses with the bonds half made, tried tops in 48 further arrangements of the spectators, and refined the lowest. DFT tried 4 of its lowest paths, and a lower one may exist. Moves between sites, of the spectators too, are taken to be faster than the step.", "known_errors": ["Against 15 barriers of small molecules on Ru, Rh, Ir and NiAl, derived from measurements (three are those of functionals that match molecular beams, one of them RPBE), the mean absolute error was 0.41 eV (46% of the mean size) in rev-vdW-DF2, 0.50 (55%) in r²SCAN+rVV10, 0.35 (39%) in optB88-vdW and 0.16 (18%) in RPBE. On average rev-vdW-DF2 put the 7 from the gas 0.56 eV (77%) too low, the 5 splittings on the surface 0.29 eV (31%) too low and the 3 recombinations 0.28 eV (22%) too high. In rev-vdW-DF2, 29 differences between them of over 0.2 eV (0.87 on average) were 58% off, and 86% had the right sign. So rev-vdW-DF2 missed our pass mark (0.2 eV and 25%, with differences under 50% off and 85% right in sign). RPBE met it. Trends between faces are barely tested. No measured case had a halogen, a precursor or a large ligand, or was on Mo or a silicide.", "That check is of clean faces. Among spectators only two values were checked, water's binding among O on Ru and CO's barrier to burning among O on Rh (with 0.44 of a layer, against the measured 0.5), and the mean absolute error was 0.18 eV (20% of the mean size) in rev-vdW-DF2, 0.33 (37%) in r²SCAN+rVV10, 0.18 (21%) in optB88-vdW and 0.27 (30%) in RPBE. These are too few for a pass.", "A lower arrangement may exist. A fragment that is no step's reactant has seldom had such a start.", "Of 161 random states and tops on covered faces, a search twice as long from another seed found one lower by over 0.1 eV for 29 (18%), by 1.12 eV at most, and only a higher one for 25. It found one for 1 of the 2 that had none.", "In 14 random cases with no spin in the narrower cells, VASP's r²SCAN+rVV10 gave the saddles' heights over their two ends within 0.008 eV of this program's on average (1.0% of their mean size), and 0.04 eV at worst."], "outcome": "In DFT a rough band between a minimum of the reactants and one of the products showed no saddle above both, so the top is the highest minimum on it.", "top_above_the_reactants_eV": {"covered": {"rev-vdW-DF2": 0.05, "r²SCAN+rVV10": 0.06, "optB88-vdW": 0.07, "RPBE": 0.03, "range": "0.04 eV, of values near zero (0.02 eV without RPBE)"}}, "top_above_the_free_molecule_eV": {"covered": {"rev-vdW-DF2": -0.08, "r²SCAN+rVV10": -0.1, "optB88-vdW": -0.13, "RPBE": 0.02, "range": "0.15 eV, of values near zero (0.05 eV without RPBE)", "signs": "too near zero to tell"}}, "top_above_the_products_eV": {"covered": {"rev-vdW-DF2": 6.48, "r²SCAN+rVV10": 7.0, "optB88-vdW": 6.55, "RPBE": 5.3, "range": "1.70 eV, 27% of their mean size (0.52 eV without RPBE)"}}, "reaction_energy_eV": {"covered": {"rev-vdW-DF2": -6.42, "r²SCAN+rVV10": -6.95, "optB88-vdW": -6.48, "RPBE": -5.28, "range": "1.67 eV, 27% of their mean size (0.53 eV without RPBE)", "signs": "agree"}}, "rates": {"about": "By transition-state theory, at kT/h over the highest in free energy of the top and the two sides, with no tunnelling, diffusion or count of equivalent paths. Where two fragments meet, a constant is per site, and is to be multiplied by both coverages. The adsorbate's atoms vibrate harmonically on a rigid slab, with imaginary modes and those under 50 cm⁻¹ raised to that, which understates the entropy of what is loosely bound. They leave out the layer's own vibrations and the entropy of its arrangements.", "°C": [200, 300, 400], "forward": {"rev-vdW-DF2_zero_point_change_to_the_top_eV": 0.0, "rev-vdW-DF2_prefactor_over_the_top_at_300_°C_per_s": "2.4e+13", "log10_rate_constant_per_s": {"rev-vdW-DF2": [12.7, 12.9, 13.1], "r²SCAN+rVV10": [12.7, 12.9, 13.0], "optB88-vdW": [12.6, 12.8, 13.0], "RPBE": [13.0, 13.1, 13.1], "range": [0.4, 0.3, 0.1], "range_without_RPBE": [0.1, 0.1, 0.1]}}, "backward": {"rev-vdW-DF2_zero_point_change_to_the_top_eV": 0.0, "rev-vdW-DF2_prefactor_over_the_top_at_300_°C_per_s": "1.9e+16", "log10_rate_constant_per_s": {"rev-vdW-DF2": [-52.9, -40.7, -32.1], "r²SCAN+rVV10": [-58.5, -45.3, -36.1], "optB88-vdW": [-53.7, -41.3, -32.7], "RPBE": [-40.4, -30.5, -23.5], "range": [18.1, 14.8, 12.6], "range_without_RPBE": [5.6, 4.6, 4.0]}}, "from_the_gas": {"about": "Of an ideal gas that is trapped at every collision, and then either leaves or takes this step, on 15 sites a nm². It assumes a free way to where the path begins, which may be a ready hole in the layer, so the real chance may be orders of magnitude lower.", "collisions_per_site_and_s_at_10_Pa": [12000.0, 11000.0, 9800.0], "log10_chance_per_collision_if_the_way_in_is_free": {"rev-vdW-DF2": [-0.7, -0.6, -0.5], "r²SCAN+rVV10": [-0.6, -0.5, -0.5], "optB88-vdW": [-0.4, -0.4, -0.3], "RPBE": [-1.8, -1.5, -1.3], "range": [1.4, 1.1, 1.0], "range_without_RPBE": [0.3, 0.2, 0.2]}}}, "in_rev-vdW-DF2": {"apart": {"O3*": "it lies clear of the slab", "O*": "O to 3 Ru", "O2*": "O to 2 Ru; O to 1 Ru"}, "along_the_path": {"before": {"eV_against_the_top_on_the_structures_mesh": 0.0, "parting_O2–O3_Å": 1.28, "bonded": "it lies clear of the slab"}, "top": {"eV_against_the_top_on_the_structures_mesh": 0.0, "parting_O2–O3_Å": 1.28, "bonded": "it lies clear of the slab"}, "after": {"eV_against_the_top_on_the_structures_mesh": -6.31, "parting_O2–O3_Å": 2.98, "bonded": "O to 1 Ru; O to 2 Ru; O to 3 Ru"}}, "at_the_top": {"bonds_to_the_slab_Å": "none, and the nearest contact is 6.00 Å", "own_bonds_Å": {"O1–O2": 1.28, "O2–O3": 1.28}, "bader_charge_e": -0.11, "bader_charges_e": {"O1": -0.16, "O2": 0.2, "O3": -0.15}, "work_function_eV": {"the_layer_alone": 5.68, "with_it": 6.07}, "wavenumbers_cm-1": "32i 14i 13 22 38 47 696 1026 1126", "to_the_nearest_spectators_Å": ["O1–F(l) 3.14", "O1–F(l) 3.23", "O3–F(l) 4.75"], "structure_Å": "O1 0.00 0.00 5.75; O2 0.49 -0.87 6.56; O3 1.35 -1.70 6.09; F(l) -1.43 -0.38 2.98; F(l) 1.60 -0.65 3.02; F(l) 1.02 -5.30 3.02"}}, "doubts": ["Some of these results are doubtful; see the notes after them."], "notes_on_the_results": {"doubts": ["In rev-vdW-DF2 2 of 4 starts of O3* didn't stay as they were. The lowest of those became O2* + O*, 5.90 eV below the given state, which may be short-lived.", "On PET-MAD 46 of 56 starts of O3* broke up, so it may split where it reaches the slab, as most of those starts put it in a ready hole in the layer. Its state is only the lowest that stayed whole.", "In rev-vdW-DF2 3 of 6 starts of O2* didn't stay as they were. The lowest of those became 2 O*, 3.29 eV below the given state, which may be short-lived."]}, "run_times": ["a search for a fragment's layers with the learned potential PET-MAD (96 atoms): 1,696 s on 16 vCPUs (AMD EPYC).", "anneals by molecular dynamics, and relaxations with a learned potential, and not DFT (76 atoms): 89 s on one shared H100.", "relaxations with a learned potential, and not DFT (76 atoms): 2 s on one shared H100.", "rev-vdW-DF2 relaxation of a slab in our DFT code, 4 runs (76 atoms): 71 to 138 s each on 16 vCPUs (AMD EPYC).", "rev-vdW-DF2 single point on a slab in our DFT code, with a search for lower electronic states, 4 runs (76 to 79 atoms): 37 to 1,114 s each on 16 vCPUs (AMD EPYC, Intel Xeon).", "a search for a fragment's poses with the learned potential PET-MAD (67 atoms): 125 s on 16 vCPUs (AMD EPYC).", "a search for a fragment's poses among spectators with the learned potential PET-MAD (79 atoms): 695 s on 16 vCPUs (Intel Xeon).", "a search for a step's saddles with the learned potential PET-MAD (79 atoms): 1,707 s on 16 vCPUs (AMD EPYC).", "rev-vdW-DF2 search for a saddle and its ends in our DFT code, with the learned potential PET-MAD choosing the steps (79 atoms): 3,731 s on 16 vCPUs (Intel Xeon).", "r²SCAN+rVV10 single point on a slab in our DFT code, with a search for lower electronic states, 2 runs (76 to 79 atoms): 164 to 176 s each on 16 vCPUs (AMD EPYC).", "optB88-vdW single point on a slab in our DFT code, with a search for lower electronic states, 2 runs (76 to 79 atoms): 54 to 93 s each on 16 vCPUs (AMD EPYC, Intel Xeon).", "RPBE single point on a slab in our DFT code, with a search for lower electronic states, 2 runs (76 to 79 atoms): 43 to 48 s each on 16 vCPUs (AMD EPYC).", "rev-vdW-DF2 force constants of an adsorbate by finite differences in our DFT code (79 atoms): 439 s on 16 vCPUs (Intel Xeon)."]}